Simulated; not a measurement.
{"material": "Au(111) on ZnGa₂O₄(001) (spinel structure)", "family": "metal films on oxides and halides", "design": {"metal": "Au(111)", "substrate": "ZnGa2O4(001)"}, "interface": "Au(111) on ZnGa₂O₄(001) (spinel structure)", "metal_structure": "fcc", "model": "A clean film on a clean face, at 0 K. It is strained to a common cell with at least six of its atoms to a layer, and never to a smaller one or a multiple of that, even where the two lattices match, so it usually meets the face at many different sites. The work of adhesion is the work to part them, or twice the metal's surface energy if that is less. The contact angle follows from it by the Young–Dupré equation.", "method": "r²SCAN+rVV10 with PAW at 450 eV, in the DFT code. The learned potential PET-MAD searched for the face's reconstruction and the film's placing, and DFT relaxed the lowest that it found, with the ceramic's lower half held and the film's outer layers rigid. There is no dipole correction. Each material's crystal and surface energy, and an insulator's band edges, were calculated once beforehand, and aren't among this design's timed runs.", "check_against_measurements": {"summary": "The work of adhesion was compared with published wetting, mostly read at second hand (Harding 1970, Ogino 1973, Li 1992, Gladkikh 2015, and others). Nearly all is of liquid drops, whose works were divided by 0.78, the median ratio of the liquids' measured tensions to the calculated surface energies. On 46 pairs, changes were 0.73 J/m² off, against 0.84 for predicting none, but changes of substrate alone were no better than predicting none, and Fe, Co and Ni on silica came out about 1 J/m² too low. So the least change is supported only for a change of metal. A single contact angle, fitted to all pairs, does better, at 0.60. Pairs that reacted in the laboratory were left out, though some are allowed here, such as Ti on MgO. The angle was not scored, and the height and the barrier are unchecked. Three pairs that were found later, on Y₂O₃ and BaTiO₃, were missed by 0.4 to 0.6 J/m², and leave those figures nearly as they are. Only 16 of the listed crystals were compared, so the rest are unchecked, as are films of Sb, Bi and compounds.", "properties": {"work of adhesion": {"bar": "missed, with an error in a change of 0.73 J/m² where at most 0.45 was allowed, and 73% of signs right where 80% were needed", "least_change_taken_as_resolved": "0.8 J/m²"}}, "failed": {"a work of adhesion's change between two substrates": "an error in a change of 0.68 J/m², against a bar of 0.45 and 0.60 for predicting no change"}}, "warnings": ["This face is polar, so half of its outermost plane was moved to the slab's other side. A real one may be compensated otherwise.", "To fit the cell, the film is strained by over 7% in one direction, far more than a thick film would hold. The work to part is that strained film's, while the metal's surface energy, which sets the contact angle and caps the work of adhesion, is the unstrained one."], "work_of_adhesion_J_per_m2": 0.95, "work_to_part_J_per_m2": 0.95, "work_to_part_before_sides_relax_J_per_m2": 1.18, "work_to_part_by_PET_MAD_J_per_m2": 0.42, "given_back_as_sides_relax_J_per_m2": {"film": 0.03, "ceramic": 0.2}, "contact_angle_degrees": 103, "metal_surface_energy_J_per_m2": 1.22, "ceramic_surface_energy_mean_of_both_faces_J_per_m2": 1.59, "first_layer_above_highest_ceramic_atom_angstrom": 1.98, "first_layer_to_nearest_ceramic_atom": {"Au–Zn": {"least_angstrom": 2.48, "mean_angstrom": 3.59, "film_atoms": 19, "film_atoms_near_the_least": 4, "near_means_within_angstrom": 0.35}, "Au–O": {"least_angstrom": 2.52, "mean_angstrom": 2.99, "film_atoms": 19, "film_atoms_near_the_least": 6, "near_means_within_angstrom": 0.35}, "Au–Ga": {"least_angstrom": 2.95, "mean_angstrom": 3.39, "film_atoms": 19, "film_atoms_near_the_least": 8, "near_means_within_angstrom": 0.35}}, "in_the_top_angstrom_of_a_cell_of_the_bare_face": "1 Zn, 8 O and 4 Ga", "area_angstrom2": 138.0, "film_principal_strains": [0.098, -0.0913], "angle_as_laid_between_film_shortest_in_plane_bond_and_face_shortest_repeat_degrees": 15.9, "k_mesh": [3, 2, 1], "electron_barrier_with_HSE06_edges_eV": 1.91, "ceramic_HSE06_gap_on_its_mesh_eV": 4.47, "barrier_range_over_the_middle_atoms_eV": 0.65, "barrier_definition": "The bulk's HSE06 conduction edge, lined up on the electrostatic potential at the slab's middle atoms, less the slab's r²SCAN+rVV10 Fermi level. The range is the span of those atoms' line-ups. That span is between single sites of a thin, relaxed slab, and isn't the mean's error. In 173 test designs the innermost atoms alone moved the mean by at most about 0.25 eV.", "bulk_HSE06_and_r2SCAN_edges_seconds_on_16_CPUs": 36, "structure_relaxed_by_PET_MAD": {"cell_angstrom": [[5.874, 5.874, 0.0], [-11.747, 11.747, 0.0], [0.0, 0.0, 27.756]], "elements": ["Zn", "Zn", "O", "O", "O", "O", "O", "O", "O", "O", "Ga", "Ga", "Ga", "Ga", "Ga", "Ga", "Ga", "Ga", "O", "O", "O", "O", "O", "O", "O", "O", "Zn", "Zn", "Zn", "Zn", "O", "O", "O", "O", "O", "O", "O", "O", "Ga", "Ga", "Ga", "Ga", "Ga", "Ga", "Ga", "Ga", "O", "O", "O", "O", "O", "O", "O", "O", "Zn", "Zn", "Zn", "Zn", "O", "O", "O", "O", "O", "O", "O", "O", "Ga", "Ga", "Ga", "Ga", "Ga", "Ga", "Ga", "Ga", "O", "O", "O", "O", "O", "O", "O", "O", "Zn", "Zn", "Zn", "Zn", "O", "O", "O", "O", "O", "O", "O", "O", "Ga", "Ga", "Ga", "Ga", "Ga", "Ga", "Ga", "Ga", "O", "O", "O", "O", "O", "O", "O", "O", "Zn", "Zn", "Au", "Au", "Au", "Au", "Au", "Au", "Au", "Au", "Au", "Au", "Au", "Au", "Au", "Au", "Au", "Au", "Au", "Au", "Au", "Au", "Au", "Au", "Au", "Au", "Au", "Au", "Au", "Au", "Au", "Au", "Au", "Au", "Au", "Au", "Au", "Au", "Au", "Au", "Au", "Au", "Au", "Au", "Au", "Au", "Au", "Au", "Au", "Au", "Au", "Au", "Au", "Au", "Au", "Au", "Au", "Au", "Au", "Au", "Au", "Au", "Au", "Au", "Au", "Au", "Au", "Au", "Au", "Au", "Au", "Au", "Au", "Au", "Au", "Au", "Au", "Au"], "positions_angstrom": [[2.903, 7.26, 5.5], [-2.971, 13.133, 5.5], [-0.075, 11.529, 5.812], [-5.949, 17.402, 5.812], [0.06, 5.662, 5.837], [-5.813, 11.536, 5.837], [0.049, 8.982, 5.816], [-5.825, 14.856, 5.816], [-0.064, 3.116, 5.792], [-5.938, 8.99, 5.792], [-7.298, 16.054, 5.978], [-1.425, 10.181, 5.978], [-1.386, 4.456, 6.042], [-7.26, 10.33, 6.042], [1.412, 4.307, 5.982], [-4.461, 10.18, 5.982], [1.374, 10.328, 6.044], [-4.499, 16.202, 6.044], [2.925, 5.505, 5.52], [-2.948, 11.378, 5.52], [-2.939, 5.584, 6.001], [-8.812, 11.458, 6.001], [2.936, 3.104, 6.032], [-2.938, 8.978, 6.032], [-2.947, 3.091, 5.965], [-8.821, 8.965, 5.965], [-0.017, 7.323, 6.826], [-5.89, 13.197, 6.826], [-0.024, 1.449, 6.78], [-5.898, 7.323, 6.78], [1.624, 4.416, 7.949], [-4.25, 10.29, 7.949], [-4.261, 4.379, 7.982], [-10.135, 10.252, 7.982], [4.241, 4.427, 7.955], [-1.633, 10.301, 7.955], [-1.622, 4.367, 7.987], [-7.496, 10.241, 7.987], [-8.805, 14.648, 7.93], [-2.932, 8.774, 7.93], [2.927, 8.798, 8.084], [-2.947, 14.672, 8.084], [-2.933, 5.865, 7.937], [-8.807, 11.738, 7.937], [2.926, 5.813, 8.22], [-2.947, 11.686, 8.22], [-1.61, 7.318, 8.068], [-7.484, 13.192, 8.068], [4.234, 7.297, 8.084], [-1.64, 13.171, 8.084], [-4.289, 7.318, 7.998], [-10.163, 13.192, 7.998], [1.628, 7.296, 8.074], [-4.246, 13.17, 8.074], [-0.0, 10.279, 9.057], [-5.874, 16.152, 9.057], [-0.0, 4.405, 9.057], [-5.874, 10.279, 9.057], [-2.958, 8.676, 9.985], [-8.823, 14.546, 9.978], [2.922, 8.656, 10.058], [-2.949, 14.538, 10.07], [-2.958, 6.0, 9.987], [-8.823, 11.869, 9.991], [2.927, 6.003, 10.124], [-2.953, 11.868, 10.133], [1.455, 1.455, 9.992], [-4.417, 7.334, 9.992], [1.458, 7.356, 10.169], [-4.409, 13.211, 10.172], [-1.487, 7.331, 10.034], [-7.364, 13.204, 10.032], [4.393, 7.336, 10.159], [-1.487, 13.23, 10.163], [-0.024, 8.674, 10.165], [-5.878, 14.53, 10.144], [-0.013, 2.78, 10.128], [-5.874, 8.672, 10.165], [0.008, 6.018, 10.147], [-5.883, 11.877, 10.178], [-0.007, 0.128, 10.167], [-5.901, 6.021, 10.143], [2.936, 4.369, 11.253], [-2.957, 10.214, 11.288], [-2.955, 4.401, 11.218], [-8.815, 10.305, 11.253], [-1.341, 7.316, 12.057], [-7.222, 13.235, 12.071], [-1.233, 1.461, 12.137], [-7.107, 7.344, 12.148], [1.323, 1.488, 12.048], [-4.551, 7.32, 12.067], [1.211, 7.349, 12.148], [-4.667, 13.21, 12.158], [0.038, 5.816, 12.093], [-5.87, 11.702, 12.121], [5.851, 5.833, 12.123], [-0.045, 11.697, 12.08], [0.008, 8.852, 12.122], [-5.845, 14.731, 12.083], [-0.05, 2.981, 12.076], [-5.9, 8.841, 12.115], [1.283, 4.343, 12.314], [-4.604, 10.235, 12.399], [1.269, 10.32, 12.314], [-4.585, 16.179, 12.357], [-1.309, 10.244, 12.371], [-7.161, 16.1, 12.336], [-1.301, 4.448, 12.286], [-7.172, 10.307, 12.375], [-2.94, 7.058, 13.004], [-8.832, 13.519, 13.008], [4.947, 8.889, 15.061], [9.325, 12.027, 15.041], [7.738, 9.148, 15.015], [3.749, 11.378, 15.026], [2.185, 8.566, 15.046], [6.555, 11.664, 15.081], [2.509, 13.905, 15.258], [0.992, 11.037, 15.054], [5.306, 14.133, 15.102], [-0.267, 13.488, 15.083], [4.075, 16.616, 14.988], [-1.558, 15.91, 14.988], [-3.047, 13.222, 14.965], [1.27, 16.361, 14.996], [-2.73, 18.378, 15.267], [-4.352, 15.673, 14.996], [0.045, 18.835, 15.092], [-5.531, 18.181, 15.092], [-1.268, 21.279, 15.011], [6.314, 9.977, 17.466], [4.76, 7.199, 17.505], [9.08, 10.299, 17.455], [5.056, 12.448, 17.501], [3.541, 9.682, 17.469], [7.849, 12.759, 17.49], [3.871, 14.969, 17.532], [2.267, 12.13, 17.528], [0.774, 9.365, 17.491], [1.054, 14.656, 17.527], [-0.51, 11.81, 17.465], [-0.208, 17.097, 17.423], [-1.713, 14.294, 17.457], [2.581, 17.408, 17.408], [-1.389, 19.606, 17.528], [-2.98, 16.725, 17.512], [1.392, 19.894, 17.461], [-4.199, 19.252, 17.553], [-5.763, 16.463, 17.455], [7.678, 11.057, 19.888], [6.133, 8.275, 19.888], [4.587, 5.492, 19.888], [6.442, 13.53, 19.888], [4.896, 10.748, 19.888], [3.351, 7.966, 19.888], [5.205, 16.003, 19.888], [3.66, 13.221, 19.888], [2.114, 10.439, 19.888], [2.423, 15.694, 19.888], [0.878, 12.912, 19.888], [1.187, 18.167, 19.888], [-0.359, 15.385, 19.888], [-1.905, 12.602, 19.888], [-0.05, 20.64, 19.888], [-1.596, 17.858, 19.888], [-3.141, 15.076, 19.888], [-2.832, 20.331, 19.888], [-4.378, 17.549, 19.888], [4.793, 8.996, 22.256], [9.121, 12.087, 22.256], [7.576, 9.305, 22.256], [3.557, 11.469, 22.256], [2.011, 8.687, 22.256], [6.339, 11.778, 22.256], [2.32, 13.942, 22.256], [0.774, 11.16, 22.256], [5.102, 14.251, 22.256], [-0.462, 13.633, 22.256], [3.866, 16.724, 22.256], [-1.699, 16.106, 22.256], [-3.244, 13.324, 22.256], [1.084, 16.415, 22.256], [-2.935, 18.579, 22.256], [-4.481, 15.797, 22.256], [-0.153, 18.888, 22.256], [-5.717, 18.27, 22.256], [-1.39, 21.362, 22.256]]}, "structure_relaxed_by_DFT": {"cell_angstrom": [[5.874, 5.874, 0.0], [-11.747, 11.747, 0.0], [0.0, 0.0, 27.756]], "elements": ["Zn", "Zn", "O", "O", "O", "O", "O", "O", "O", "O", "Ga", "Ga", "Ga", "Ga", "Ga", "Ga", "Ga", "Ga", "O", "O", "O", "O", "O", "O", "O", "O", "Zn", "Zn", "Zn", "Zn", "O", "O", "O", "O", "O", "O", "O", "O", "Ga", "Ga", "Ga", "Ga", "Ga", "Ga", "Ga", "Ga", "O", "O", "O", "O", "O", "O", "O", "O", "Zn", "Zn", "Zn", "Zn", "O", "O", "O", "O", "O", "O", "O", "O", "Ga", "Ga", "Ga", "Ga", "Ga", "Ga", "Ga", "Ga", "O", "O", "O", "O", "O", "O", "O", "O", "Zn", "Zn", "Zn", "Zn", "O", "O", "O", "O", "O", "O", "O", "O", "Ga", "Ga", "Ga", "Ga", "Ga", "Ga", "Ga", "Ga", "O", "O", "O", "O", "O", "O", "O", "O", "Zn", "Zn", "Au", "Au", "Au", "Au", "Au", "Au", "Au", "Au", "Au", "Au", "Au", "Au", "Au", "Au", "Au", "Au", "Au", "Au", "Au", "Au", "Au", "Au", "Au", "Au", "Au", "Au", "Au", "Au", "Au", "Au", "Au", "Au", "Au", "Au", "Au", "Au", "Au", "Au", "Au", "Au", "Au", "Au", "Au", "Au", "Au", "Au", "Au", "Au", "Au", "Au", "Au", "Au", "Au", "Au", "Au", "Au", "Au", "Au", "Au", "Au", "Au", "Au", "Au", "Au", "Au", "Au", "Au", "Au", "Au", "Au", "Au", "Au", "Au", "Au", "Au", "Au"], "positions_angstrom": [[2.903, 7.26, 5.5], [-2.971, 13.133, 5.5], [-0.075, 11.529, 5.812], [-5.949, 17.402, 5.812], [0.06, 5.662, 5.837], [-5.813, 11.536, 5.837], [0.049, 8.982, 5.816], [-5.825, 14.856, 5.816], [-0.064, 3.116, 5.792], [-5.938, 8.99, 5.792], [-7.298, 16.054, 5.978], [-1.425, 10.181, 5.978], [-1.386, 4.456, 6.042], [-7.26, 10.33, 6.042], [1.412, 4.307, 5.982], [-4.461, 10.18, 5.982], [1.374, 10.328, 6.044], [-4.499, 16.202, 6.044], [2.925, 5.505, 5.52], [-2.948, 11.378, 5.52], [-2.939, 5.584, 6.001], [-8.812, 11.458, 6.001], [2.936, 3.104, 6.032], [-2.938, 8.978, 6.032], [-2.947, 3.091, 5.965], [-8.821, 8.965, 5.965], [-0.017, 7.323, 6.826], [-5.89, 13.197, 6.826], [-0.024, 1.449, 6.78], [-5.898, 7.323, 6.78], [1.624, 4.416, 7.949], [-4.25, 10.29, 7.949], [-4.261, 4.379, 7.982], [-10.135, 10.252, 7.982], [4.241, 4.427, 7.955], [-1.633, 10.301, 7.955], [-1.622, 4.367, 7.987], [-7.496, 10.241, 7.987], [-8.805, 14.648, 7.93], [-2.932, 8.774, 7.93], [2.927, 8.798, 8.084], [-2.947, 14.672, 8.084], [-2.933, 5.865, 7.937], [-8.807, 11.738, 7.937], [2.926, 5.813, 8.22], [-2.947, 11.686, 8.22], [-1.61, 7.318, 8.068], [-7.484, 13.192, 8.068], [4.234, 7.297, 8.084], [-1.64, 13.171, 8.084], [-4.289, 7.318, 7.998], [-10.163, 13.192, 7.998], [1.628, 7.296, 8.074], [-4.246, 13.17, 8.074], [0.0, 10.279, 9.057], [-5.874, 16.152, 9.057], [0.0, 4.405, 9.057], [-5.874, 10.279, 9.057], [-2.96, 8.674, 9.975], [-8.824, 14.543, 9.97], [2.921, 8.655, 10.051], [-2.952, 14.537, 10.064], [-2.96, 6.0, 9.978], [-8.825, 11.867, 9.98], [2.924, 6.004, 10.118], [-2.954, 11.866, 10.128], [1.453, 1.454, 9.987], [-4.421, 7.333, 9.983], [1.457, 7.358, 10.164], [-4.408, 13.208, 10.165], [-1.487, 7.334, 10.029], [-7.364, 13.2, 10.028], [4.391, 7.334, 10.158], [-1.493, 13.23, 10.158], [-0.023, 8.678, 10.165], [-5.873, 14.527, 10.132], [-0.019, 2.779, 10.12], [-5.882, 8.672, 10.156], [0.009, 6.02, 10.137], [-5.88, 11.873, 10.172], [-0.012, 0.123, 10.164], [-5.91, 6.021, 10.13], [2.931, 4.369, 11.24], [-2.959, 10.204, 11.279], [-2.957, 4.4, 11.201], [-8.816, 10.31, 11.241], [-1.351, 7.314, 12.026], [-7.23, 13.231, 12.033], [-1.238, 1.458, 12.127], [-7.114, 7.343, 12.136], [1.326, 1.482, 12.01], [-4.551, 7.311, 12.018], [1.214, 7.35, 12.136], [-4.664, 13.207, 12.147], [0.036, 5.816, 12.078], [-5.875, 11.703, 12.11], [5.853, 5.832, 12.115], [-0.052, 11.698, 12.059], [0.001, 8.847, 12.124], [-5.846, 14.725, 12.066], [-0.055, 2.98, 12.066], [-5.898, 8.837, 12.101], [1.276, 4.343, 12.274], [-4.607, 10.235, 12.365], [1.264, 10.322, 12.28], [-4.584, 16.168, 12.33], [-1.311, 10.25, 12.348], [-7.159, 16.099, 12.3], [-1.303, 4.45, 12.251], [-7.171, 10.301, 12.343], [-2.954, 6.944, 12.938], [-8.836, 13.559, 12.956], [5.006, 8.852, 14.928], [9.424, 12.003, 14.921], [7.787, 9.117, 14.933], [3.856, 11.368, 14.93], [2.253, 8.531, 14.888], [6.649, 11.65, 14.962], [2.61, 13.884, 15.163], [1.095, 11.027, 14.913], [5.388, 14.111, 14.97], [-0.158, 13.475, 14.949], [4.16, 16.592, 14.855], [-1.488, 15.881, 14.867], [-2.951, 13.211, 14.807], [1.345, 16.328, 14.874], [-2.624, 18.372, 15.177], [-4.288, 15.66, 14.855], [0.141, 18.811, 14.949], [-5.429, 18.172, 14.974], [-1.211, 21.228, 14.896], [6.327, 9.97, 17.303], [4.785, 7.192, 17.328], [9.09, 10.3, 17.286], [5.074, 12.446, 17.336], [3.558, 9.67, 17.289], [7.874, 12.762, 17.311], [3.903, 14.982, 17.361], [2.272, 12.114, 17.352], [0.804, 9.363, 17.299], [1.078, 14.662, 17.349], [-0.508, 11.787, 17.277], [-0.209, 17.095, 17.244], [-1.679, 14.275, 17.271], [2.582, 17.407, 17.226], [-1.345, 19.617, 17.357], [-2.974, 16.694, 17.333], [1.432, 19.899, 17.27], [-4.168, 19.241, 17.383], [-5.755, 16.453, 17.275], [7.64, 11.067, 19.653], [6.094, 8.285, 19.653], [4.548, 5.503, 19.653], [6.403, 13.54, 19.653], [4.857, 10.758, 19.653], [3.312, 7.976, 19.653], [5.166, 16.013, 19.653], [3.621, 13.231, 19.653], [2.075, 10.449, 19.653], [2.384, 15.704, 19.653], [0.839, 12.922, 19.653], [1.148, 18.177, 19.653], [-0.398, 15.395, 19.653], [-1.944, 12.613, 19.653], [-0.089, 20.65, 19.653], [-1.634, 17.868, 19.653], [-3.18, 15.086, 19.653], [-2.871, 20.341, 19.653], [-4.417, 17.559, 19.653], [4.754, 9.006, 22.02], [9.082, 12.098, 22.02], [7.537, 9.315, 22.02], [3.518, 11.479, 22.02], [1.972, 8.697, 22.02], [6.3, 11.788, 22.02], [2.281, 13.952, 22.02], [0.736, 11.17, 22.02], [5.064, 14.262, 22.02], [-0.501, 13.643, 22.02], [3.827, 16.735, 22.02], [-1.738, 16.116, 22.02], [-3.283, 13.334, 22.02], [1.045, 16.426, 22.02], [-2.974, 18.589, 22.02], [-4.52, 15.807, 22.02], [-0.192, 18.899, 22.02], [-5.756, 18.28, 22.02], [-1.428, 21.372, 22.02]]}, "notes_on_the_results": {"warnings": ["The ceramic's top, from which the height is taken, is at its highest Zn, and 0.35 Å above the bare face's. Of the atoms in its outer 1 Å, 2 of 2 Zn have risen by 0.33 to 0.35 Å and 4 of 16 O have sunk by 0.11 to 0.59 Å. The rest have kept their heights within 0.1 Å."]}, "run_times": ["search of a film's placings with PET-MAD (188 atoms): 139 s on 16 vCPUs (AMD EPYC).", "r²SCAN+rVV10 relaxation of a slab, 5 runs (76 to 188 atoms): 81 to 938 s each on 16 vCPUs (AMD EPYC, Intel Xeon).", "r²SCAN+rVV10 levels of a slab (188 atoms): 210 s on 16 vCPUs (AMD EPYC)."]}